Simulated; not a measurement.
{"formula": "CuZnF4", "space_group": "Cmmm", "property": "orbital make-up of the electronic states", "method": {"name": "r²SCAN+U (U = 3 eV on Cu), with Löwdin's projections of the states", "program": "our DFT code", "known_error": "In our tests on eleven compounds of Cr to Ni, VASP's U, which acts on other orbitals than our DFT code's, gave the d states 1 to 9 points more of the valence edge, in one made the lowest empty state another band's, and moved the d states' centre up by up to 0.4 eV and the anion's p down by up to 0.6 in the five where those were compared, while another choice of orbitals often changes a share by 10 to 60% of itself."}, "notes": ["Our DFT code projects the states on free atoms' orbitals, made orthogonal by Löwdin's method, and our own script averages over energy, so counts and shares are approximate.", "A shell's centre is the mean energy of the middle 80% of its filled states, over all its element's atoms, and its marks are the means around their 10% and 90% points. Its count includes its share of the bonds, so a formally empty shell has one too.", "What a shell has below the lowest energy that is counted, as in the 2s bands of N, O and F, is left out, so its count can be short.", "In our tests against measurement (in arXiv:1505.05245 and arXiv:2007.11150), r²SCAN put the d states of Zn and Cd 1.6 to 3.2 eV too high.", "Energies are from the valence-band top, and states are counted down to −12 eV, or −17 for Zn 3d. A shell may have gaps between its marks, so its centre is a mean and needn't be a level. Weight in a distant band can pull a mark far out, and the centre too.", "The U lowers the filled states of the shell that it acts on and raises the empty ones, so these figures depend on its size.", "The shares of the highest filled and the lowest empty state are means over any states that are degenerate with them. Those within 0.3 eV can differ, since a flatter band nearby can outweigh that state.", "The rest of the states lies in shells that aren't named, such as most elements' outer s, or in no orbital, as between the atoms. Most metals' empty p shells aren't projected on, so their neighbours' counts and shares take in part of that weight.", "The remaining notes are on the crystal's structure and ground state.", "In our tests on five chlorides and bromides, the gap in r²SCAN with a U was up to 1.5 eV too narrow. We have tested no fluoride, whose gap may be several eV too narrow.", "r²SCAN+U can choose the wrong magnetic order, or give one to a crystal that really has none."], "caution": "The crystal's structure or ground state is in some doubt; see the notes after the results.", "structure": {"cell": {"a": 6.573, "b": 6.41, "c": 3.222}, "sites": [["Cu", "2a", 0, 0, 0], ["Zn", "2c", 0.5, 0, 0.5], ["F", "4h", 0.2018, 0, 0.5], ["F", "4i", 0, 0.2961, 0]], "relaxed_in": "r²SCAN+U (U = 3 eV on Cu)", "starting_structure": "a calculated one from the Open Quantum Materials Database"}, "values": {"filled_shells": {"Cu 3d": {"electrons_per_atom": 9.1, "centre_eV": -3.14, "lower_mark_eV": -5.5, "upper_mark_eV": -1.1}, "Zn 3d": {"electrons_per_atom": 10.0, "centre_eV": -3.66, "lower_mark_eV": -5.4, "upper_mark_eV": -1.7}, "F 2p": {"electrons_per_atom": 5.8, "centre_eV": -3.49, "lower_mark_eV": -5.7, "upper_mark_eV": -1.5}}, "shares_within_0.3_eV_of_the_valence_band_top_percent": {"Cu 3d": 50, "F 2p": 44, "Zn 3d": 4, "the rest": 1}, "shares_within_0.3_eV_of_the_conduction_band_bottom_percent": {"Cu 3d": 81, "F 2p": 14, "the rest": 5}, "shares_of_the_highest_filled_state_percent": {"Cu 3d": 53, "F 2p": 46, "Zn 3d": 1, "the rest": 1}, "shares_of_the_lowest_empty_state_percent": {"Cu 3d": 82, "F 2p": 9, "the rest": 8}}, "ground_state": {"method": "r²SCAN+U", "program": "our DFT code", "energy_above_hull_meV_per_atom": 14, "magnetic_order": "antiferromagnetic"}, "notes_on_the_results": {"notes": ["The remaining notes are on the crystal's structure and ground state.", "The electrons with a U may settle in several states, and this is the lowest that a search found in this cell."]}, "run_times": {"this_property": ["Our DFT code, r²SCAN+U single point with density of states (12 atoms, 144 k-points, 1,224-point k-mesh for the density of states, spin-polarised): 48 s on 16 vCPUs (AMD EPYC)."]}}